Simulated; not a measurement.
{"formula": "Ni8Zn2In", "space_group": "C2/m", "property": "relaxed structure and formation energy", "method": {"name": "r²SCAN", "program": "dft", "known_error": "On magnetic metals in our tests, it missed measured formation enthalpies by 0.08 eV per atom and volumes by 2% on average. Its competing phases and elements may have used any of our builds. Put on one zero, their energies agreed within 0.13 meV per atom in nine of ten, but about one magnetic run in fifty ended in another state."}, "notes": ["A learned potential took the relaxation's first steps, and DFT finished it. No distortion of lower symmetry was looked for, except any that an order of spins or orbitals brings, so the crystal may be unstable against one.", "The hull is built from a list of measured and predicted phases of these elements, in the same method. Most of those were relaxed by a learned potential and then loosely by DFT, which in a few left the potential's cell as it was.", "In our tests the cohesive energies of 22 transition metals missed by 0.4 eV per atom on average, and a compound carries its elements' errors in proportion.", "The states at the Fermi level are averaged over about 0.1 eV.", "A label such as Ni1 counts that element's sites, in the structure's order.", "The formation energy is relative to ferromagnetic fcc Ni, hcp Zn and tetragonal In.", "Our list of phases has no other structure of this formula, so none was compared."], "caution": "Some of these results are doubtful; see the notes after them.", "values": {"formation_energy_eV_per_atom": -0.072, "energy_above_hull_meV_per_atom": 60, "cohesive_energy_eV_per_atom": 3.94, "band_gap_eV": 0.0, "states_at_fermi_level_per_eV_per_atom": 0.76, "unenhanced_sommerfeld_coefficient_mJ_per_K2_per_mol_of_atoms": 1.79, "density_g_per_cm3": 9.26, "volume_Å3_per_atom": 11.66, "magnetic_order": "ferromagnetic", "kind_of_order_is_decided_in_this_method": false, "net_moment_μB_per_formula_unit": 2.49, "dimensions_of_bonding": 3, "is_polar": false, "nearest_neighbours_Å": {"Ni–Ni": 2.39, "Ni–Zn": 2.47, "Ni–In": 2.57}, "neighbours": {"Ni1": "8 Ni at 2.46 to 2.58 Å, 3 Zn (2 at 2.52 and 1 at 2.59 Å) and 1 In at 2.61 Å [cuboctahedron]", "Ni2": "8 Ni at 2.46 to 2.59 Å, 3 Zn (1 at 2.49 and 2 at 2.50 Å) and 1 In at 2.57 Å [cuboctahedron]", "Ni3": "7 Ni at 2.46 to 2.68 Å, 3 Zn (2 at 2.49 and 1 at 2.51 Å) and 2 In at 2.60 Å [cuboctahedron]", "Ni4": "9 Ni at 2.39 to 2.68 Å, 1 Zn at 2.47 Å and 2 In at 2.61 Å [cuboctahedron]", "Zn": "10 Ni at 2.47 to 2.59 Å and 2 Zn at 2.63 Å [cuboctahedron]", "In": "12 Ni (2 at 2.57, 4 at 2.60 and 6 at 2.61 Å) [cuboctahedron]"}, "shortest_distances_of_other_pairs_Å": {"Zn–In": 3.57, "In–In": 3.62}, "lowest_mixture_of_other_formulas": [{"formula": "Ni", "share_of_atoms": 0.455}, {"formula": "NiZn", "space_group": "P4/mmm", "share_of_atoms": 0.364, "formation_energy_eV_per_atom": -0.254, "structure_is_from": "the Materials Project"}, {"formula": "NiIn", "space_group": "P6/mmm", "share_of_atoms": 0.182, "formation_energy_eV_per_atom": -0.222, "structure_is_from": "the Materials Project"}], "energy_above_that_mixture_meV_per_atom": 60}, "structure": {"cell": {"a": 12.919, "b": 3.623, "c": 5.685, "beta": 105.47}, "sites": [["Ni", "4i", 0.0921, 0, 0.4673], ["Ni", "4i", 0.1849, 0, 0.91], ["Ni", "4i", 0.3582, 0, 0.8072], ["Ni", "4i", 0.4543, 0, 0.2871], ["Zn", "4i", 0.2736, 0, 0.3554], ["In", "2a", 0, 0, 0]], "relaxed_in": "r²SCAN", "before_relaxation": {"source": "a calculated one from the Alexandria database", "space_group": "C2/m", "cell": {"a": 13.063, "b": 3.678, "c": 5.748, "beta": 105.56}, "sites": [["Ni", "4i", 0.0919, 0, 0.4685], ["Ni", "4i", 0.1851, 0, 0.91], ["Ni", "4i", 0.3582, 0, 0.809], ["Ni", "4i", 0.4545, 0, 0.2864], ["Zn", "4i", 0.2737, 0, 0.3553], ["In", "2a", 0, 0, 0]]}}, "notes_on_the_results": {"notes": ["The magnetic order is undecided, since the lowest states are too close to rank with confidence. DFT often gives a metal weak moments that the real one lacks, so this one's may not be real."]}, "run_times": {"relaxation_and_ground_state": ["The learned potential PET-OMat, first guess at the structure, which DFT may not use (11 atoms): 8 s on 4 vCPUs (AMD EPYC).", "r²SCAN single point, 2 runs (11 atoms): 15 s (240 k-points, light settings) and 20 s (80 k-points, spin-polarised) on 4 vCPUs (AMD EPYC).", "r²SCAN single point, 40 runs (spin-polarised): from 9 s (11 atoms, 240 k-points, light settings) to 59 s (22 atoms, 400 k-points) on 16 vCPUs (AMD EPYC), summing to 15 min.", "r²SCAN relaxation, 3 runs (spin-polarised, 5 steps): from 27 s (11 atoms, 336 k-points) to 3.0 min (22 atoms, 400 k-points) on 16 vCPUs, summing to 4.3 min.", "r²SCAN single point, 5 runs (11 atoms, 240 k-points, spin-polarised, light settings): 38 s to 4.4 min each on 16 vCPUs (AMD EPYC), summing to 9.0 min.", "r²SCAN single point with band energies, 2 runs (11 atoms, 800 k-points, spin-polarised): 50 s (bands at 251 k-points) and 52 s (bands at 250 k-points) on 16 vCPUs (AMD EPYC).", "Together these used 8.0 vCPU-hours."]}}